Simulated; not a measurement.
{"material": "Rh(111) on BaO(001) (rock salt structure)", "family": "metal films on oxides and halides", "design": {"metal": "Rh(111)", "substrate": "BaO(001)"}, "interface": "Rh(111) on BaO(001) (rock salt structure)", "metal_structure": "fcc", "model": "A clean film on a clean face, at 0 K. It is strained to a common cell with at least six of its atoms to a layer, and never to a smaller one or a multiple of that, even where the two lattices match, so it usually meets the face at many different sites. The work of adhesion is the work to part them, or twice the metal's surface energy if that is less. The contact angle follows from it by the Young–Dupré equation.", "method": "r²SCAN+rVV10 with PAW at 450 eV, in the DFT code. The learned potential PET-MAD searched for the face's reconstruction and the film's placing, and DFT relaxed the lowest that it found, with the ceramic's lower half held and the film's outer layers rigid. There is no dipole correction. Each material's crystal and surface energy, and an insulator's band edges, were calculated once beforehand, and aren't among this design's timed runs.", "check_against_measurements": {"summary": "The work of adhesion was compared with published wetting, mostly read at second hand (Harding 1970, Ogino 1973, Li 1992, Gladkikh 2015, and others). Nearly all is of liquid drops, whose works were divided by 0.78, the median ratio of the liquids' measured tensions to the calculated surface energies. On 46 pairs, changes were 0.73 J/m² off, against 0.84 for predicting none, but changes of substrate alone were no better than predicting none, and Fe, Co and Ni on silica came out about 1 J/m² too low. So the least change is supported only for a change of metal. A single contact angle, fitted to all pairs, does better, at 0.60. Pairs that reacted in the laboratory were left out, though some are allowed here, such as Ti on MgO. The angle was not scored, and the height and the barrier are unchecked. Three pairs that were found later, on Y₂O₃ and BaTiO₃, were missed by 0.4 to 0.6 J/m², and leave those figures nearly as they are. Only 16 of the listed crystals were compared, so the rest are unchecked, as are films of Sb, Bi and compounds.", "properties": {"work of adhesion": {"bar": "missed, with an error in a change of 0.73 J/m² where at most 0.45 was allowed, and 73% of signs right where 80% were needed", "least_change_taken_as_resolved": "0.8 J/m²"}}, "failed": {"a work of adhesion's change between two substrates": "an error in a change of 0.68 J/m², against a bar of 0.45 and 0.60 for predicting no change"}}, "caution": "Some of these results are doubtful; see the notes after them.", "work_of_adhesion_J_per_m2": 1.1, "work_to_part_J_per_m2": 1.1, "work_to_part_before_sides_relax_J_per_m2": 1.58, "work_to_part_by_PET_MAD_J_per_m2": 0.81, "given_back_as_sides_relax_J_per_m2": {"film": 0.21, "ceramic": 0.27}, "contact_angle_degrees": 126, "metal_surface_energy_J_per_m2": 2.67, "ceramic_surface_energy_mean_of_both_faces_J_per_m2": 0.56, "first_layer_above_highest_ceramic_atom_angstrom": 2.37, "first_layer_to_nearest_ceramic_atom": {"Rh–Ba": {"least_angstrom": 3.0, "mean_angstrom": 3.34, "film_atoms": 12, "film_atoms_near_the_least": 6, "near_means_within_angstrom": 0.35}, "Rh–O": {"least_angstrom": 2.06, "mean_angstrom": 3.29, "film_atoms": 12, "film_atoms_near_the_least": 2, "near_means_within_angstrom": 0.35}}, "in_the_top_angstrom_of_a_cell_of_the_bare_face": "1 Ba and 1 O", "area_angstrom2": 76.1, "film_principal_strains": [0.0299, -0.0089], "angle_as_laid_between_film_shortest_in_plane_bond_and_face_shortest_repeat_degrees": 14.0, "k_mesh": [5, 2, 1], "electron_barrier_with_HSE06_edges_eV": 1.77, "ceramic_HSE06_gap_on_its_mesh_eV": 3.27, "barrier_range_over_the_middle_atoms_eV": 1.13, "barrier_definition": "The bulk's HSE06 conduction edge, lined up on the electrostatic potential at the slab's middle atoms, less the slab's r²SCAN+rVV10 Fermi level. The range is the span of those atoms' line-ups. That span is between single sites of a thin, relaxed slab, and isn't the mean's error. In 173 test designs the innermost atoms alone moved the mean by at most about 0.25 eV.", "bulk_HSE06_and_r2SCAN_edges_seconds_on_16_CPUs": 16, "structure_relaxed_by_PET_MAD": {"cell_angstrom": [[3.902, 3.902, 0.0], [-7.803, 11.705, 0.0], [0.0, 0.0, 26.065]], "elements": ["Ba", "Ba", "Ba", "Ba", "Ba", "O", "O", "O", "O", "O", "Ba", "Ba", "Ba", "Ba", "Ba", "O", "O", "O", "O", "O", "Ba", "Ba", "Ba", "Ba", "Ba", "O", "O", "O", "O", "O", "Rh", "Rh", "Rh", "Rh", "Rh", "Rh", "Rh", "Rh", "Rh", "Rh", "Rh", "Rh", "Rh", "Rh", "Rh", "Rh", "Rh", "Rh", "Rh", "Rh", "Rh", "Rh", "Rh", "Rh", "Rh", "Rh", "Rh", "Rh", "Rh", "Rh", "Rh", "Rh", "Rh", "Rh", "Rh", "Rh", "Rh", "Rh", "Rh", "Rh", "Rh", "Rh", "Rh", "Rh", "Rh", "Rh", "Rh", "Rh"], "positions_angstrom": [[-1.952, 9.75, 5.5], [-5.854, 9.75, 5.5], [-5.854, 13.652, 5.5], [1.949, 5.848, 5.5], [-1.952, 5.848, 5.5], [-3.928, 11.689, 5.596], [3.875, 3.886, 5.596], [-0.027, 3.886, 5.596], [-0.027, 7.787, 5.596], [-3.928, 7.787, 5.596], [-3.902, 7.803, 8.231], [-3.902, 11.705, 8.231], [0.0, 0.0, 8.231], [0.0, 3.902, 8.231], [0.0, 7.803, 8.231], [-1.951, 9.754, 8.231], [-5.852, 9.754, 8.231], [1.951, 1.951, 8.231], [1.951, 5.852, 8.231], [-1.951, 5.852, 8.231], [-1.869, 9.668, 11.117], [-5.835, 9.752, 11.157], [1.97, 1.942, 11.058], [1.963, 5.855, 11.167], [-2.029, 5.923, 11.122], [-3.942, 11.8, 11.59], [-7.789, 11.693, 10.773], [0.145, 3.811, 11.634], [0.041, 7.781, 10.822], [-3.907, 7.827, 10.827], [-5.377, 17.182, 14.143], [-4.762, 14.616, 14.08], [-11.876, 23.668, 13.601], [-9.309, 23.083, 14.109], [-8.63, 20.448, 14.116], [-8.004, 17.883, 14.116], [-3.51, 19.208, 13.64], [-2.809, 16.572, 14.092], [-9.979, 25.688, 14.15], [-7.378, 25.019, 14.118], [-6.734, 22.452, 14.122], [-6.074, 19.811, 14.121], [-4.932, 18.727, 16.216], [-4.301, 16.108, 16.257], [-11.486, 25.198, 16.215], [-8.87, 24.578, 16.262], [-8.221, 21.968, 16.245], [-7.549, 19.356, 16.253], [-6.92, 16.744, 16.215], [-2.364, 18.079, 16.177], [-9.485, 27.196, 16.217], [-10.824, 22.636, 16.193], [-6.258, 23.933, 16.247], [-5.606, 21.318, 16.233], [-4.508, 20.219, 18.378], [-3.858, 17.618, 18.378], [-3.208, 15.017, 18.378], [-8.41, 26.072, 18.378], [-7.759, 23.47, 18.378], [-7.109, 20.869, 18.378], [-6.459, 18.268, 18.378], [-5.809, 15.667, 18.378], [-5.158, 13.066, 18.378], [-10.36, 24.121, 18.378], [-9.71, 21.52, 18.378], [-9.06, 18.918, 18.378], [-5.375, 17.184, 20.565], [-4.725, 14.583, 20.565], [-11.878, 23.687, 20.565], [-9.277, 23.037, 20.565], [-8.626, 20.436, 20.565], [-7.976, 17.835, 20.565], [-3.424, 19.135, 20.565], [-2.774, 16.534, 20.565], [-9.927, 25.638, 20.565], [-7.326, 24.988, 20.565], [-6.676, 22.387, 20.565], [-6.025, 19.786, 20.565]]}, "structure_relaxed_by_DFT": {"cell_angstrom": [[3.902, 3.902, 0.0], [-7.803, 11.705, 0.0], [0.0, 0.0, 26.065]], "elements": ["Ba", "Ba", "Ba", "Ba", "Ba", "O", "O", "O", "O", "O", "Ba", "Ba", "Ba", "Ba", "Ba", "O", "O", "O", "O", "O", "Ba", "Ba", "Ba", "Ba", "Ba", "O", "O", "O", "O", "O", "Rh", "Rh", "Rh", "Rh", "Rh", "Rh", "Rh", "Rh", "Rh", "Rh", "Rh", "Rh", "Rh", "Rh", "Rh", "Rh", "Rh", "Rh", "Rh", "Rh", "Rh", "Rh", "Rh", "Rh", "Rh", "Rh", "Rh", "Rh", "Rh", "Rh", "Rh", "Rh", "Rh", "Rh", "Rh", "Rh", "Rh", "Rh", "Rh", "Rh", "Rh", "Rh", "Rh", "Rh", "Rh", "Rh", "Rh", "Rh"], "positions_angstrom": [[-1.952, 9.75, 5.5], [-5.854, 9.75, 5.5], [-5.854, 13.652, 5.5], [1.949, 5.848, 5.5], [-1.952, 5.848, 5.5], [-3.928, 11.689, 5.596], [3.875, 3.886, 5.596], [-0.027, 3.886, 5.596], [-0.027, 7.787, 5.596], [-3.928, 7.787, 5.596], [-3.902, 7.803, 8.231], [-3.902, 11.705, 8.231], [0.0, 0.0, 8.231], [0.0, 3.902, 8.231], [0.0, 7.803, 8.231], [-1.951, 9.754, 8.231], [-5.852, 9.754, 8.231], [1.951, 1.951, 8.231], [1.951, 5.852, 8.231], [-1.951, 5.852, 8.231], [-1.88, 9.69, 11.061], [-5.834, 9.75, 11.11], [1.981, 1.93, 11.041], [1.972, 5.847, 11.11], [-2.017, 5.925, 11.053], [-3.942, 11.788, 11.624], [-7.806, 11.672, 10.772], [0.149, 3.796, 11.619], [0.019, 7.777, 10.798], [-3.92, 7.807, 10.794], [-5.403, 17.206, 14.081], [-4.764, 14.634, 14.029], [-11.892, 23.672, 13.672], [-9.302, 23.074, 14.06], [-8.645, 20.445, 14.063], [-8.022, 17.885, 14.064], [-3.52, 19.208, 13.652], [-2.833, 16.564, 14.04], [-9.979, 25.681, 14.08], [-7.377, 25.0, 14.068], [-6.742, 22.443, 14.07], [-6.085, 19.816, 14.068], [-4.94, 18.728, 16.174], [-4.307, 16.11, 16.218], [-11.489, 25.199, 16.162], [-8.876, 24.578, 16.221], [-8.229, 21.966, 16.211], [-7.552, 19.356, 16.226], [-6.924, 16.745, 16.17], [-2.373, 18.08, 16.142], [-9.493, 27.194, 16.165], [-10.831, 22.636, 16.161], [-6.261, 23.934, 16.212], [-5.614, 21.319, 16.201], [-4.517, 20.218, 18.322], [-3.867, 17.617, 18.322], [-3.217, 15.016, 18.322], [-8.419, 26.071, 18.322], [-7.769, 23.47, 18.322], [-7.118, 20.869, 18.322], [-6.468, 18.268, 18.322], [-5.818, 15.666, 18.322], [-5.168, 13.065, 18.322], [-10.37, 24.12, 18.322], [-9.719, 21.519, 18.322], [-9.069, 18.918, 18.322], [-5.384, 17.184, 20.509], [-4.734, 14.583, 20.509], [-11.887, 23.686, 20.509], [-9.286, 23.036, 20.509], [-8.636, 20.435, 20.509], [-7.985, 17.834, 20.509], [-3.434, 19.135, 20.509], [-2.783, 16.534, 20.509], [-9.936, 25.637, 20.509], [-7.335, 24.987, 20.509], [-6.685, 22.386, 20.509], [-6.035, 19.785, 20.509]]}, "notes_on_the_results": {"warnings": ["The ceramic's top, from which the height is taken, is at its highest O, and 0.67 Å above the bare face's. Of the atoms in its outer 1 Å, 2 of 5 O have risen by 0.76 Å and 3 of 5 Ba have risen by 0.11 to 0.16 Å. The rest have kept their heights within 0.1 Å."]}, "run_times": ["search of a film's placings with PET-MAD (78 atoms): 52 s on 16 vCPUs (AMD EPYC).", "r²SCAN+rVV10 relaxation of a slab, 5 runs (30 to 78 atoms): 43 to 250 s each on 16 vCPUs (AMD EPYC, Intel Xeon).", "r²SCAN+rVV10 levels of a slab (78 atoms): 64 s on 16 vCPUs (Intel Xeon)."]}